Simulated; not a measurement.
{"formula": "C12H24Ca2CoN6O24", "space_group": "P-1", "property": "band gap and magnetic moments under pressure", "method": {"name": "r²SCAN+U+rVV10 (U = 2.3 eV on Co), from cells of slightly less and more volume with the shape and atoms relaxed, at 0 K", "program": "dft", "known_error": "In our tests of r²SCAN on nine mostly stiff crystals without moments, the gap's dE/d ln V was on average 1.0 eV from the measured one and its dE/dP 7 meV per GPa, though a soft crystal's error per GPa can be many times that, and those tests say nothing of a magnet's slopes."}, "notes": ["Its molecules, chains or layers are only weakly bound to one another, so the modulus, and any slope per GPa, is rough.", "The remaining notes are on the crystal's structure and ground state.", "In our tests on oxides, the gap in r²SCAN with a U missed measured ones by 0.5 eV on average, and was about as often too wide as too narrow.", "r²SCAN+U+rVV10 can choose the wrong magnetic order, or give one to a crystal that really has none."], "caution": "The crystal's structure or ground state is in some doubt; see the notes after the results.", "structure": {"cell": {"a": 6.494, "b": 7.736, "c": 13.514, "alpha": 79.8, "beta": 84.63, "gamma": 76.86}, "sites": [["Ca", "2i", 0.1427, 0.3394, 0.4061], ["Co", "1a", 0, 0, 0], ["C", "2i", 0.0298, 0.9412, 0.2139], ["C", "2i", 0.1574, 0.1329, 0.802], ["C", "2i", 0.2208, 0.2438, 0.6156], ["C", "2i", 0.2684, 0.2221, 0.7244], ["C", "2i", 0.364, 0.1908, 0.916], ["C", "2i", 0.47, 0.2847, 0.8378], ["O", "2i", -0.0023, 0.4723, 0.1108], ["O", "2i", 0.0581, 0.6633, 0.7365], ["O", "2i", 0.0862, 0.9196, 0.3025], ["O", "2i", 0.1048, 0.3902, 0.5788], ["O", "2i", 0.1172, 0.0167, 0.1365], ["O", "2i", 0.1501, 0.8069, 0.5153], ["O", "2i", 0.1743, 0.502, 0.2337], ["O", "2i", 0.2032, 0.7481, 1.0036], ["O", "2i", 0.3082, 0.1231, 0.5644], ["O", "2i", 0.3627, 0.1037, 0.3308], ["O", "2i", 0.3951, 0.7188, 0.8255], ["O", "2i", 0.4555, 0.4395, 0.4052], ["N", "2i", 0.0386, 0.438, 0.2004], ["N", "2i", 0.2077, 0.1185, 0.8974], ["N", "2i", 0.4211, 0.3009, 0.7427], ["H", "2i", 0.1416, 0.6441, 0.0293], ["H", "2i", 0.1408, 0.8361, 0.4425], ["H", "2i", 0.1892, 0.9087, 0.536], ["H", "2i", 0.2743, 0.0268, 0.3113], ["H", "2i", 0.2766, 0.7308, 0.9373], ["H", "2i", 0.2853, 0.7006, 0.7864], ["H", "2i", 0.4008, 0.1787, 0.9939], ["H", "2i", 0.4187, 0.6166, 0.5581], ["H", "2i", 0.408, 0.65, 0.1478], ["H", "2i", 0.4902, 0.7772, 0.778], ["H", "2i", 0.4757, 0.0246, 0.3712], ["H", "2i", 0.4958, 0.5328, 0.3515]], "relaxed_in": "r²SCAN+U+rVV10 (U = 2.3 eV on Co)", "starting_structure": "a measured one from the Crystallography Open Database"}, "values": {"gap_slope_with_pressure_meV_per_GPa": -58.5, "gap_slope_with_log_volume_eV": 1.46, "least_direct_gap_slope_with_log_volume_eV": 1.45, "log_moment_slope_with_log_volume": null, "hydrostatic_bulk_modulus_GPa": 24.9}, "ground_state": {"method": "r²SCAN+U+rVV10", "program": "dft", "energy_above_hull_meV_per_atom": 239, "band_gap_eV": 2.44, "magnetic_order": "ferromagnetic", "kind_of_order_is_decided_in_this_method": false}, "notes_on_the_results": {"notes": ["With 2% less and more volume (steps of 0.02 in ln V), and the shape and atoms relaxed, in the same magnetic order, the pressure changes by +0.53 and −0.46 GPa, which is a bulk modulus of 24.9 GPa. Each 1% of volume changes a by 0.31%, b by 0.48% and c by 0.25%, and the angles too.", "The r²SCAN+U+rVV10 gap changes by −30 meV when squeezed and by +28 meV when stretched, so dE/d ln V is 1.46 eV and dE/dP is −58.5 meV per GPa.", "The gap stays direct, so the least direct gap has nearly the same slope.", "The moments are too weak for a slope, at 0.046 μB per atom. From the squeezed cell to the stretched one, the integral of the spin density's size is 0.046, 0.046 and 0.046 μB per atom.", "The remaining notes are on the crystal's structure and ground state.", "Its volume ends 7% smaller than in the measured structure from which it began. The calculation leaves out thermal and zero-point expansion.", "The magnetic order is undecided, since the lowest states are too close to rank with confidence."]}, "run_times": {"this_property": ["r²SCAN+U+rVV10 relaxation in a fixed cell, 11 runs (69 atoms, 72 k-points, spin-polarised): from 74 s (1 step) to 7.7 min (8 steps) on 16 vCPUs (AMD EPYC), summing to 60 min.", "r²SCAN+U+rVV10 single point with band energies, 3 runs (69 atoms, 72 k-points, spin-polarised): from 93 s (bands at 38 k-points) to 99 s (bands at 37 k-points) on 16 vCPUs (AMD EPYC), summing to 4.8 min.", "Together these used 17 vCPU-hours."]}}